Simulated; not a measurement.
{"formula": "HfSe3", "space_group": "P2_1/m", "property": "surface energy and band edges", "of": {"face": "(1 0 -1)", "termination": "half a plane of Se, with Hf at 1.72 Å, half a plane of Se at 2.18 Å and Se at 2.52 Å beneath it as cut"}, "method": {"name": "r²SCAN+rVV10 on a slab, with HSE06 for the band edges that are marked so", "program": "dft", "known_error": "In our tests on ten faces, ionisation energies were on average 0.4 eV off in HSE06 and 0.8 in r²SCAN, and up to 1.1 and 1.7 too low (MgO), and seven faces' affinities 0.3 and 0.4 eV off on average, and up to 0.9 and 1.2; the surface energy is untested."}, "notes": ["Layers, chains or molecules can stay where the learned potential left them, with forces under the limit, so the outer atoms' moves are unsure.", "The cut isn't flat, but goes round some atoms.", "The cut breaks 5.2 Hf–Se (2.87 Å) bonds per nm², for the two new faces together.", "The slab is bare and stoichiometric. A learned potential (PET-OMat) chose its cut and starting positions, from which r²SCAN+rVV10 relaxed it, with its middle held. A reconstruction may have been missed.", "The remaining notes are on the crystal's structure and ground state.", "With spin–orbit coupling a gap in r²SCAN+rVV10 is usually too narrow, so it needn't be nearer the real one than the gap without."], "caution": "The crystal's structure or ground state is in some doubt; see the notes after the results.", "structure": {"cell": {"a": 5.404, "b": 3.726, "c": 9.463, "beta": 97.66}, "sites": [["Hf", "2e", 0.2139, 0.25, 0.3435], ["Se", "2e", 0.047, 0.25, 0.8259], ["Se", "2e", 0.6118, 0.25, 0.8307], ["Se", "2e", 0.7372, 0.25, 0.4469]], "relaxed_in": "r²SCAN+rVV10", "starting_structure": "a calculated one from the Materials Project", "slab": {"atoms": 40, "thickness_A": 24.7, "surface_cell": {"a": 3.73, "b": 10.25, "gamma": 90.0}}}, "values": {"surface_energy_J_per_m2": 0.4, "ionisation_energy_eV": 5.26, "electron_affinity_eV": 4.74, "ionisation_energy_hse06_eV": 5.46, "electron_affinity_hse06_eV": 4.52, "gap_at_face_eV": 0.52, "tensile_surface_stress_averaged_over_directions_N_per_m": 0.2, "outer_atoms_move_out_from_slab_middle_A": {"Se": -0.04}}, "ground_state": {"method": "r²SCAN+rVV10", "program": "dft", "energy_above_hull_meV_per_atom": 0, "magnetic_order": "none"}, "notes_on_the_results": {"notes": ["The values leave out spin–orbit coupling, which takes the crystal's gap from 0.52 to 0.41 eV, and can move both band edges.", "Another cut of this face gives 0.34 J/m².", "The remaining notes are on the crystal's structure and ground state.", "At its size, the gap in r²SCAN+rVV10 is typically 20 to 40% too narrow, by our tests, and can be under half the real one."]}, "run_times": {"this_property": ["The learned potential PET-OMat, first guess at the structure, which DFT may not use (8 atoms): 9 s on 4 vCPUs (Intel Xeon).", "The learned potential PET-OMat, screening and relaxations of candidate slabs, 3 runs (at most 128 atoms): from 32 s (1 face) to 2.7 min (14 faces) on 16 vCPUs (AMD EPYC), summing to 3.8 min.", "r²SCAN+rVV10 relaxation in a fixed cell, 8 runs (cell with vacuum): from 36 s (16 atoms, 30 k-points, 3 steps) to 9.7 min (40 atoms, 18 k-points, 6 steps) on 16 vCPUs, summing to 33 min.", "r²SCAN+rVV10 single point, 8 runs (cell with vacuum): from 19 s (16 atoms, 48 k-points) to 70 s (40 atoms, 24 k-points) on 16 vCPUs (AMD EPYC), summing to 5.8 min.", "r²SCAN+rVV10 single point, 7 runs: from 13 s (8 atoms, 168 k-points) to 2.5 min (24 atoms, 10 k-points, cell with vacuum) on 4 vCPUs, summing to 6.8 min.", "r²SCAN+rVV10 single point with band energies, 4 runs (cell with vacuum): from 66 s (24 atoms, 48 k-points, bands at 33 k-points) to 2.0 min (40 atoms, 24 k-points, bands at 21 k-points) on 16 vCPUs (AMD EPYC), summing to 6.1 min.", "r²SCAN+rVV10 single point with band energies, 2 runs (8 atoms, bands at 1 k-point): 9 s (80 k-points) and 11 s (120 k-points) on 4 vCPUs (AMD EPYC).", "HSE06 single point with band energies (8 atoms, 80 k-points, bands at 4 k-points): 1.9 min on 16 vCPUs (Intel Xeon).", "HSE06 single point, 4 runs (cell with vacuum): from 2.1 min (16 atoms, 15 k-points) to 29 min (24 atoms, 10 k-points) on 16 vCPUs, summing to 62 min.", "Together these used 31 vCPU-hours.", "These runs were for 4 cuts of its faces together."]}}